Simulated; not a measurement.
{"formula": "Y4CoSe3", "space_group": "P2/c", "property": "band gap", "method": {"name": "HSE06, without phonons or spin–orbit coupling", "program": "dft", "known_error": "In our tests on 44 magnetic insulators of 3d metals, HSE06 missed the measured gap, mostly an edge of absorption, by 0.7 eV on average, and was usually too wide."}, "notes": ["Whether the gap is direct is judged in the zone of the magnetic cell, which is twice as large as the crystal's primitive cell and folds its bands.", "HSE06 can open a false gap in a magnetic chalcogenide, pnictide or intermetallic compound of V, Cr, Fe, Co or Ni that is really a metal, or make a real gap far too wide: in one of our tests three times the measured one.", "The remaining notes are on the crystal's structure and ground state.", "r²SCAN can choose the wrong magnetic order, or give one to a crystal that really has none."], "caution": "The crystal's structure or ground state is in some doubt; see the notes after the results.", "structure": {"cell": {"a": 7.192, "b": 8.21, "c": 6.949, "beta": 109.28}, "sites": [["Y", "4g", 0.2221, 0.1142, 0.0023], ["Y", "4g", 0.2311, 0.346, 0.4769], ["Co", "2e", 0, 0.1196, 0.25], ["Se", "2e", 0, 0.6151, 0.25], ["Se", "2f", 0.5, 0.3849, 0.25], ["Se", "2f", 0.5, 0.875, 0.25]], "relaxed_in": "r²SCAN", "starting_structure": "a calculated one from the Alexandria database"}, "values": {"band_gap_eV": 0.44, "gap_type": "indirect", "least_direct_gap_eV": 0.64}, "ground_state": {"method": "r²SCAN", "program": "dft", "energy_above_hull_meV_per_atom": 30, "band_gap_eV": 0.19, "magnetic_order": "antiferromagnetic"}, "notes_on_the_results": {"notes": ["The remaining notes are on the crystal's structure and ground state.", "Calculated moments can open a gap as narrow as this crystal's in one that is really a metal, as r²SCAN's do in TaSe₂, though a real gap may also be wider."]}, "run_times": {"this_property": ["HSE06 single point with band energies, 4 runs (32 atoms, 12 k-points, spin-polarised): from 1.9 min (bands at 6 k-points) to 2.9 min (bands at 14 k-points) on 32 vCPUs (AMD EPYC), summing to 9.6 min.", "PBEsol+U single point, 6 runs (32 atoms, 4 k-points, spin-polarised): 19 to 28 s each on 4 vCPUs (AMD EPYC), summing to 2.3 min.", "PBEsol+U search for the lowest filling of the orbitals (32 atoms, 4 k-points, spin-polarised, light settings): 2.3 min on 4 vCPUs (AMD EPYC).", "Together these used 5.4 vCPU-hours."]}}